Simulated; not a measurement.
{"formula": "AcBi3S6", "space_group": "P2_1/m", "property": "point defect", "of": {"defect": "Mn on Bi's site", "site": ["Bi", "2e", 0.3445, 0.25, 0.9042]}, "method": {"name": "r²SCAN+rVV10 supercell at one k-point, searched from several starting structures in PBEsol, corrected for its size, and set against HSE06's band edges", "program": "VASP 6.6.1, with our DFT code for the band edges and the permittivity, our DFT code for the search for higher spins, and pydefect 0.10.1 for the correction", "known_error": "Twenty-nine levels of Ti to Cu, nearly all in tetrahedral semiconductors, were 0.2 eV from measured ones on average, but both in gaps of over 3.5 eV were 0.8 too high; formation energies were 0.5 eV off for Schottky and Frenkel pairs, nearly all in halides, and a like calculation of neutral oxygen vacancies was 0.8 eV off."}, "notes": ["Charges from +5 to −2 were calculated, in a supercell of 60 atoms whose images lie 11.6 Å apart. There, at one mean-value k-point, away from Γ, VASP relaxed 51 defect structures with PBEsol, and then, with r²SCAN+rVV10, the best at each charge that the defect held. A relaxation stops, often at its first step in the second functional, once it is predicted to gain under 4 meV more in the first or 8 meV in the second, and that gain is counted. One that runs out of steps may have up to 50 meV left. The size correction (after Kumagai and Oba) uses a static permittivity of 22 to 51 by axis. Of three sites it is on the one that is lowest at a charge of +4, by 0.02 and 0.16 eV in PBEsol. Its other charges were started only there, and on another site its levels may differ.", "The remaining notes are on the crystal's structure and ground state.", "Without spin–orbit coupling, the gap in r²SCAN+rVV10 of a compound of Pb, Bi or Po can be far wider than the real one, as it is in PbTe and Bi₂Te₃.", "With spin–orbit coupling a gap in r²SCAN+rVV10 is usually too narrow, so it needn't be nearer the real one than the gap without."], "caution": "Some of these results are doubtful; see the notes after them.", "values": {"host_band_gap_eV": 2.04, "stable_charges": [4, 3, 1, 0, -1], "further_charges_may_be_stable": true, "transition_levels": [{"charges": "+4/+3", "above_valence_band_eV": 0.15, "below_conduction_band_eV": 1.89}, {"charges": "+3/+1", "above_valence_band_eV": 0.17, "below_conduction_band_eV": 1.87}, {"charges": "+1/0", "above_valence_band_eV": 0.46, "below_conduction_band_eV": 1.58}, {"charges": "0/-1", "above_valence_band_eV": 0.81, "below_conduction_band_eV": 1.23}], "formation_energy_with_fermi_level_at_valence_band_top_eV": {"+4": -0.06, "+3": 0.09, "+1": 0.43, "0": 0.9, "-1": 1.7}, "formation_energy_with_fermi_level_in_mid_gap_eV": 0.68, "growth_for_these_energies": {"favours_the_defect": "most", "chemical_potentials_from_elements_at_0_K_eV": {"Mn": -1.73, "Bi": -0.5}, "in_equilibrium_with": ["solid AcS₂ (structure by analogy)", "solid Bi₂MnS₄ (structure by analogy)"]}, "unpaired_electrons": {"+4": null, "+3": null, "+1": 3, "0": 4, "-1": 5}, "capture_of_a_carrier": {"charge_before": 0, "captures": "electron", "zero_phonon_line_eV": 1.23, "relaxation_energy_eV": 0.5, "mean_phonon_energy_meV": 28, "huang_rhys_factor": 17.7, "classical_barrier_to_nonradiative_capture_eV": 0.27, "emission_peak_if_radiative_eV": 0.74, "emission_width_at_300_K_eV": 0.39}}, "structure": {"cell": {"a": 11.604, "b": 4.088, "c": 11.766, "beta": 107.63}, "sites": [["Bi", "2e", 0.0551, 0.25, 0.1645], ["Bi", "2e", 0.3445, 0.25, 0.9042], ["Bi", "2e", 0.814, 0.25, 0.5206], ["Ac", "2e", 0.4545, 0.25, 0.3059], ["S", "2e", 0.0256, 0.25, 0.3835], ["S", "2e", 0.0996, 0.25, 0.9259], ["S", "2e", 0.3816, 0.25, 0.5353], ["S", "2e", 0.5745, 0.25, 0.8969], ["S", "2e", 0.6994, 0.25, 0.2486], ["S", "2e", 0.7572, 0.25, 0.7247]], "relaxed_in": "r²SCAN+rVV10", "starting_structure": "a calculated one from the Open Quantum Materials Database"}, "ground_state": {"method": "r²SCAN+rVV10", "program": "our DFT code", "energy_above_hull_meV_per_atom": 0, "magnetic_order": "none"}, "notes_on_the_results": {"notes": ["Aligned by the mean electrostatic potential, HSE06's valence-band top lies 0.29 eV below r²SCAN+rVV10's, and its conduction-band bottom 0.11 eV above r²SCAN+rVV10's, whose gap is 1.64 eV with the supercell's settings. These values leave out spin–orbit coupling, which narrows the ground state's gap by 0.62 eV. Unless it is said below, a deep level stays put while those edges move, so its depth changes by that edge's shift.", "The level (+3/+1) takes more than one electron at once, but the energy at a charge of +2 isn't settled, so a negative U isn't shown.", "At a charge of +4, with two unpaired electrons and 83% of the atoms' spin on one Mn, it has 4 S at 2.11 to 2.24 Å, where Bi had 6 S at 2.67 to 3.03 Å (of which 2 S are now 3.26 to 3.66 Å away), and lies 0.5 Å off the site, and one S atom has moved 2.3 Å off its site, and two S have formed a bond of 2.06 Å. At a charge of +3, with three unpaired electrons and 87% of the atoms' spin on one Mn, it has 4 S at 2.19 to 2.33 Å, where Bi had 6 S at 2.67 to 3.03 Å (of which 2 S are now 3.42 to 3.51 Å away), and lies 0.4 Å off the site, and one S atom has moved 2.4 Å off its site, and two S have formed a bond of 2.08 Å. At a charge of +1, with three unpaired electrons and 86% of the atoms' spin on one Mn, it has 6 S at 2.31 to 2.91 Å, where Bi had 6 S at 2.67 to 3.03 Å, and lies 0.3 Å off the site. At a charge of 0, with four unpaired electrons and 91% of the atoms' spin on one Mn, it has 4 S at 2.34 to 2.48 Å, where Bi had 6 S at 2.67 to 3.03 Å (of which 2 S are now 3.42 Å away), and lies 0.5 Å off the site. At a charge of −1, with five unpaired electrons and 96% of the atoms' spin on one Mn, it has 6 S at 2.54 to 2.94 Å, where Bi had 6 S at 2.67 to 3.03 Å.", "Where a closed shell's last filled and first empty orbitals lay close in energy and were at least partly localised, our DFT code relaxed it in r²SCAN+rVV10 both without spin and as a triplet. For the charge of +4, where they lay 0.31 eV apart, the triplet was then relaxed in VASP too, and there it lies 0.88 eV lower than the closed shell, and so takes its place. The same test on that triplet gave a quintet, which lies 0.39 eV higher than the triplet once the spread carriers have moved with the band edges (0.09 eV higher before). So the spin at +4 is unsure in r²SCAN+rVV10. No state with opposed spins and no net moment was sought.", "At a charge of 0 the defect can capture an electron from the conduction-band bottom, which frees 1.23 eV. The atoms then move, by 6.2 amu^½ Å in mass-weighted distance, and give 0.50 eV to phonons, so the emission peaks at 0.74 eV. Of that relaxation, 0.13 eV is the correction for the cell's size, mostly for the ions' polarisation beyond it. The motion and its forces are only those within the cell. By the forces that set off that motion, the phonons' mean energy is 28 meV, and so the Huang–Rhys factor is 18. That makes the band 0.28 eV wide at half its height in the cold, and 0.39 eV at 300 K. The two states' parabolas cross 0.27 eV up, which is the classical barrier to capture without light. Any error in HSE06's gap passes into these energies. Stiff modes rule the phonons' mean energy, so the Huang–Rhys factor is a lower bound. This isn't the light of a transition within Mn's own d or f shells, which wasn't calculated. In our tests in GaN, this method's emission peaks were 0.15 to 0.9 eV too low.", "Where Mn has a partly filled d or f shell, its levels are less sure, since r²SCAN misplaces such a shell. The spin isn't settled, since with five unpaired electrons the charge of +3 lies only about 0.12 eV higher than with three. That near the valence-band top, and at so high a charge, (+4/+3) and (+3/+1) may not lie in the gap at all, given the error of the correction for the cell's size.", "This method gives each carrier all of its band edge's move from r²SCAN to HSE06, or none of it, though a carrier may really take a part. Carriers that several atoms near the defect share are given none, which may leave the calculated state too low at a charge of +5, +4, +3, +2, +1 and 0. Carriers in a wide orbital are given all of it, which raises the calculated state by 0.3 eV at a charge of +5 and 0.3 eV at +2, and may be too much. So the energy at a charge of +5 or +2 turns on that, and isn't settled.", "These numbers aren't settled, and are only for information. With the Fermi level at the valence-band top, the formation energy came out at 0.24 eV at a charge of +5 and 0.58 eV at +2.", "With the Fermi level at the valence-band top, the formation energy is 6.91 eV at a charge of −2. By these runs that charge is never stable, and in a larger cell the defect may not keep it.", "Elemental Mn is taken as antiferromagnetic, body-centred cubic δ-Mn. That came out below α-Mn, the real form at room temperature, in the collinear magnetic orders that we calculated. With the Fermi level less than 0.02 eV above the valence-band top, or less than 0.34 eV below the conduction-band bottom, its energy is below zero, so it would form until it had pushed the Fermi level back.", "The level (+4/+3) lies inside r²SCAN's own valence band, and would leave the gap if it moved with that edge to HSE06's. The level (+3/+1) lies inside r²SCAN's own valence band, and would leave the gap if it moved with that edge to HSE06's. Only the nearest neighbours are listed, so longer bonds may be left out."]}, "run_times": {"this_property": ["Our DFT code, r²SCAN single point, 2 runs (20 atoms): 63 s (18 k-points) and 72 s (84 k-points) on 4 vCPUs (Intel Xeon).", "Our DFT code, r²SCAN single point with band energies, 3 runs (20 atoms, 18 k-points): from 47 s (bands at 35 k-points) to 75 s (bands at 67 k-points) on 4 vCPUs (Intel Xeon), summing to 3.2 min.", "Our DFT code, r²SCAN single point with band energies (20 atoms, 48 k-points, bands at 4 k-points): 26 s on 16 vCPUs (Intel Xeon).", "Our DFT code, HSE06 single point with band energies (20 atoms, 15 k-points, bands at 3 k-points): 1.9 min on 32 vCPUs (Intel Xeon).", "Our DFT code, r²SCAN DFPT Γ-point phonons, permittivity and Born charges with their ground state (20 atoms, 36 k-points, 144-point k-mesh for the field's response in a reduced basis): 36 min on 16 vCPUs (Intel Xeon).", "Our DFT code, r²SCAN DFPT permittivity and Born charges with their ground state (20 atoms, 120 k-points, 384-point k-mesh for the field's response in a reduced basis): 20 min on 16 vCPUs (Intel Xeon).", "pydefect, finite-size charge corrections, 60 runs: 1 to 4 s each on 4 vCPUs, summing to 2.3 min.", "Our DFT code, r²SCAN+rVV10 relaxation of a supercell's atoms, to compare its spins, 4 runs (60 atoms, 1 k-point): from 2.7 min (spin-polarised, 3 steps) to 8.2 min (spin-polarised, 6 steps) on 4 vCPUs (Intel Xeon), summing to 24 min.", "Its runs, timed or not, include those on the perfect crystal, and any on an element, but not those behind its hull of competing phases."]}}